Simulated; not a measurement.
{"formula": "MgHfPt", "space_group": "Pnma", "property": "optical response and colour of a metal", "method": {"name": "r²SCAN", "program": "dft", "known_error": "In our tests on 21 metals, its reflectance near 633 nm missed the measured one by 4 percentage points in the median, but by 19 to 28 in copper, TiN and AuAl₂, and in an earlier test by 38 in VN."}, "notes": ["The spectrum is that of independent particles, without local fields or spin–orbit coupling. The free electrons' damping isn't calculated, but taken as 0.1 eV. The transitions between bands are smeared by 0.1 eV, and their lifetimes, which would smooth peaks and dips, are left out.", "A reflectance is a flat surface's at normal incidence, and the colour is that of its mirror reflection in daylight. They and ε are means over polarisations. The film is free-standing and has that mean ε, and the sunlight is AM1.5G. The sphere is far smaller than the wavelength, and a value for a range is a mean over photon energy. The dip is the lowest clear local minimum from 390 to 750 nm, and its place is only rough.", "The lowest plasmon is taken as the first energy at which ε₁ rises through zero with an ε₂ under 2, or under 5 if that zero is sharp. The strongest peak of energy loss can lie far higher. Over 8 eV ε₁ often grazes zero, so the plasmon can be many eV wide, and another zero could have counted. Its energy hasn't been tested against measurement."], "values": {"unscreened_plasma_energy_of_free_electrons_eV": 3.34, "least_unscreened_plasma_energy_over_polarisations_eV": 3.05, "polarisation_of_plasmon_and_onset": "along b", "lowest_plasmon_eV": 14.28, "interband_onset_eV": null, "reflectance_percent": {"450 nm": 41, "550 nm": 39, "633 nm": 47, "650 nm": 49}, "permittivity_at_633_nm": {"ε1": 0.14, "ε2": 12}, "dip_in_reflectance": {"wavelength_nm": 520, "reflectance_percent": 39}, "interband_ε2": {"0.5 eV": 75, "0.75 eV": 40, "1 eV": 30, "1.25 eV": 21, "1.5 eV": 14, "2 eV": 12, "3 eV": 12, "5 eV": 7.8}, "colour_CIELAB": {"L*": 70, "a*": 5, "b*": 0, "C*": 5}, "sunlight_absorbed_by_an_opaque_piece_percent": 46, "daylight_through_a_10_nm_film_percent": 37, "width_of_hyperbolic_range_eV": 0.0, "absorption_of_a_small_sphere_in_water_um2_per_um3": {"400 to 700 nm": 17, "700 to 1350 nm": 7.3}, "mean_interband_ε2_from_800_to_2500_nm": 32}, "structure": {"cell": {"a": 5.951, "b": 4.636, "c": 8.181}, "sites": [["Mg", "4c", 0.0163, 0.25, 0.2149], ["Hf", "4c", 0.1842, 0.25, 0.5818], ["Pt", "4c", 0.2415, 0.25, 0.9147]], "relaxed_in": "r²SCAN", "starting_structure": "a guess, made by putting other elements into another crystal's structure, and relaxing or resizing it with learned potentials"}, "ground_state": {"method": "r²SCAN", "program": "dft", "energy_above_hull_meV_per_atom": 0, "magnetic_order": "none"}, "notes_on_the_results": {"notes": ["The free electrons' plasma energy is 3.34 eV (3.1 along a, 3.5 along b and 3.4 along c). The plasmon is given for light polarised along b, where the crystal conducts best. That polarisation's ε₁ first rises through zero at 2.06 eV, but with an ε₂ of 9.4 that is too damped to count as a plasmon. The lowest zero that is sharp, or has little loss, is the plasmon at 14.28 eV.", "Up to 8 eV, the mean ε₂ of the transitions between bands has a local peak of 10 at 6.1 eV. For light polarised along b, the ε₂ of the transitions between bands is already over 1 at 0.3 eV, the lowest energy that is looked at, so no onset is given. A clear window, in which it stays under 1 just above the plasmon, is looked for only where the plasmon lies under 5 eV.", "At 633 nm, by axis, ε is 4.3 + 18i along a, −2.0 + 10i along b and −1.9 + 8.0i along c. Depending on the polarisation, it reflects 49% along a, 47% along b and 44% along c, a contrast of 5 points.", "Between 0.5 and 5 eV, a small sphere of it in water absorbs with its most prominent peak at 2.02 eV, where its cross-section for each volume is 19 μm² per μm³ and ε is −0.88 + 7.4i for the polarisation that absorbs most. By 5 eV that cross-section has risen further, to 43. The sphere's plasmon needs ε₁ near −3.5 and a small ε₂.", "From 0.90 eV to 2.07 eV, ε₁ is negative for one polarisation and positive for another, and that is the widest of several such stretches. But to count as hyperbolic it has to be larger in size than ε₂ in both, and no such range is 0.05 eV wide. Within that stretch it comes nearest at 1.76 eV, where ε is 6.6 + 18i along a, −2.4 + 14i along b and −4.2 + 9.4i along c."]}, "run_times": {"this_property": ["r²SCAN single point with independent-particle optics (12 atoms, 280 k-points, 140-point k-mesh for the optics, 216 bands, k·p interpolation between the k-points): 2.6 min on 4 vCPUs (AMD EPYC)."]}}